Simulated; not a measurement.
{"series": "Pt(CH3)2(cod)* (cod is 1,5-cyclooctadiene, C8H12), on the clean faces of conductors", "what_changes": "the face", "about": "These values are gathered from the members' own records, and the series may have further members that aren't given here. A pair of members is compared in the methods that have both. The methods disagree on it if two put it in opposite orders, each by more than any stated margin, and it's otherwise too close to tell if one is within that margin. Signs are counted likewise. A percentage is null where the mean size is within the margin. Agreement between methods doesn't show that they're right.", "quantities": [{"quantity": "the energy of Pt(CH3)2(cod)(g) → Pt(CH3)2(cod)*, in eV", "methods_and_checks": ["Plane-wave PAW DFT. rev-vdW-DF2 made the structures and vibrations, from starts that learned potentials proposed, and r²SCAN+rVV10, optB88-vdW and RPBE are single points on those structures. optB88-vdW is close kin to rev-vdW-DF2, so their agreement shows little, and RPBE has no dispersion, so it binds large fragments too weakly. A star marks what is adsorbed. Each fragment is alone in its cell on a clean face, where a film that grows is crowded and rough. Energies are electronic, with no zero-point energy unless they say so. Against 9 binding energies of H, O and small molecules on Ru, Rh and Ir, derived from measurements, the mean absolute error was 0.33 eV (29% of the mean size) in rev-vdW-DF2, 0.49 (43%) in r²SCAN+rVV10, 0.33 (29%) in optB88-vdW and 0.29 (25%) in RPBE. In rev-vdW-DF2, all of them were too strong. RPBE's error is mostly that of NH₃ and two alkanes, which it binds too weakly or not at all. In rev-vdW-DF2, 7 differences between them of over 0.2 eV (0.61 on average) were 25% off, and 100% had the right sign. So rev-vdW-DF2 missed our pass mark (0.2 eV and 25%, with differences under 50% off and 85% right in sign). Trends between faces are barely tested. No measured case had a halogen, a precursor or a large ligand, or was on Mo or a compound. In all 26 whole reactions that were checked against tabulated enthalpies (of metal halides, carbonyls and RuO₄), all four methods put the way from the gaseous precursor to the film too far uphill, by a mean 1.6 to 1.9 eV a molecule (47% to 57% of the mean size). Their spread doesn't show this error, and how it's shared among the steps is unknown."], "members": [{"member": "Pt(111)", "rev-vdW-DF2": -2.1, "r²SCAN+rVV10": -2.68, "optB88-vdW": -2.19, "RPBE": 0.37}, {"member": "PtSi(011)", "rev-vdW-DF2": -2.03, "r²SCAN+rVV10": -2.5, "optB88-vdW": -2.13, "RPBE": -0.22}], "agreement": {"margin": 0.05, "all methods but RPBE": {"on_each_member's_sign": {"agree": 2, "disagree": 0}, "on_each_pair's_order": {"agree": 1, "disagree": 0}}, "all methods": {"on_each_member's_sign": {"agree": 1, "disagree": 1}, "on_each_pair's_order": {"agree": 0, "disagree": 1}}, "r²SCAN+rVV10 against rev-vdW-DF2": {"on_each_member's_sign": {"agree": 2, "disagree": 0}, "on_each_pair's_order": {"agree": 1, "disagree": 0}, "mean_difference": -0.525, "mean_absolute_difference_as_percent_of_the_mean_size": 25.4, "mean_absolute_difference_in_changes_between_members_as_percent_of_their_mean_size": 157.1}, "optB88-vdW against rev-vdW-DF2": {"on_each_member's_sign": {"agree": 2, "disagree": 0}, "on_each_pair's_order": {"agree": 1, "disagree": 0}, "mean_difference": -0.095, "mean_absolute_difference_as_percent_of_the_mean_size": 4.6, "mean_absolute_difference_in_changes_between_members_as_percent_of_their_mean_size": 14.3}, "RPBE against rev-vdW-DF2": {"on_each_member's_sign": {"agree": 1, "disagree": 1}, "on_each_pair's_order": {"agree": 0, "disagree": 1}, "mean_difference": 2.14, "mean_absolute_difference_as_percent_of_the_mean_size": 103.6, "mean_absolute_difference_in_changes_between_members_as_percent_of_their_mean_size": 942.9}}}]}